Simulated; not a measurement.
{"formula": "Na4RuH6", "space_group": "R-3c", "property": "Bader charges", "method": {"name": "r²SCAN, with Bader's analysis of the density", "program": "our DFT code", "known_error": "In our tests on over 100 crystals, our DFT code's and VASP's mean charges of an element differed by 0.01 e in the median, and by about 0.3 e at most, in perchlorates, where our DFT code's match a calculation with all the electrons."}, "notes": ["A Bader charge is not an oxidation state: in a salt it's usually smaller, and in an alloy it also counts how the atoms share the space.", "Our own script averages the atoms' charges, and gives any maximum of the density on a bond between two like atoms of a non-metal or metalloid to those atoms.", "The remaining notes are on the crystal's structure and ground state.", "The gap in r²SCAN is typically 20 to 30% too narrow, by our tests."], "structure": {"cell": {"a": 9.044, "c": 11.267}, "sites": [["Na", "6a", 0, 0, 0.25], ["Na", "18e", 0.3803, 0, 0.25], ["Ru", "6b", 0, 0, 0], ["H", "36f", 0.0307, 0.1705, 0.4115]], "relaxed_in": "r²SCAN", "starting_structure": "a calculated one from the Materials Project"}, "values": {"mean_charges_e": {"Na": 0.83, "Ru": 0.07, "H": -0.56}, "mean_basin_volumes_Å3": {"Na": 10.1, "Ru": 18.4, "H": 12.4}}, "ground_state": {"method": "r²SCAN", "program": "our DFT code", "energy_above_hull_meV_per_atom": 0, "magnetic_order": "none"}, "run_times": {"this_property": ["Our DFT code, r²SCAN single point with Bader charges (22 atoms, 128 k-points): 12 s on 4 vCPUs (AMD EPYC)."]}}